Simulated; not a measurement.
{"formula": "FeAl2S4", "space_group": "I-42m", "property": "Bader charges", "method": {"name": "r²SCAN, with Bader's analysis of the density", "program": "our DFT code", "known_error": "In our tests on over 100 crystals, our DFT code's and VASP's mean charges of an element differed by 0.01 e in the median, and by about 0.3 e at most, in perchlorates, where our DFT code's match a calculation with all the electrons."}, "notes": ["A Bader charge is not an oxidation state: in a salt it's usually smaller, and in an alloy it also counts how the atoms share the space.", "Our own script averages the atoms' charges, and gives any maximum of the density on a bond between two like atoms of a non-metal or metalloid to those atoms.", "The remaining notes are on the crystal's structure and ground state.", "r²SCAN can choose the wrong magnetic order, or give one to a crystal that really has none."], "caution": "The crystal's structure or ground state is in some doubt; see the notes after the results.", "values": {"mean_charges_e": {"Fe": 1.09, "Al": 2.34, "S": -1.44}, "mean_basin_volumes_Å3": {"Fe": 13.3, "Al": 5.3, "S": 30.6}}, "structure": {"cell": {"a": 5.166, "c": 10.981}, "sites": [["Fe", "2a", 0, 0, 0], ["Al", "4d", 0, 0.5, 0.25], ["S", "8i", 0.245, 0.245, 0.3726]], "relaxed_in": "r²SCAN", "starting_structure": "a calculated one from the Alexandria database"}, "ground_state": {"method": "r²SCAN", "program": "our DFT code", "energy_above_hull_meV_per_atom": 0, "magnetic_order": "antiferromagnetic"}, "notes_on_the_results": {"notes": ["The remaining notes are on the crystal's structure and ground state.", "Without a U, the gap in r²SCAN of a compound with moments on an open d shell can be several times too narrow."]}, "run_times": {"this_property": ["Our DFT code, r²SCAN single point with Bader charges (14 atoms, 128 k-points, spin-polarised): 19 s on 16 vCPUs (AMD EPYC)."]}}